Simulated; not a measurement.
{"material": "amorphous SiO₂/largely crystalline HfO₂ with an oxide layer of Ho, at 10.9×10¹⁴ cations/cm²", "family": "thinner and thicker dipole layers between amorphous silica and largely crystalline hafnia", "design": {"dopant": "Ho", "codopant": null, "share": 50, "cations": 12}, "added_cations_1e14_per_cm2": {"Ho": 10.88}, "method": "Learned potentials made this structure. NEP89 quenched the two films, and PET-MAD relaxed them, and then, with every mass set to 25 u, melted the middle of the stack at 5000 K, held it at 3200 K for 4.5 ps, cooled it to 1400 K in 9 ps and then to 100 K, and relaxed it. r²SCAN in our DFT code at 500 eV (PAW, Γ point, dipole correction) then relaxed it for up to 12 steps, towards 0.12 eV/Å. Atoms tagged 0 stayed where the potentials put them, and those tagged 2 moved as one body. The undoped stacks' and crystalline oxides' values were calculated beforehand in our DFT code, with the same PAW files. A threshold shift is the vacuum step of a blank, which is the same stack with a layer of HfO₂, less this stack's. The learned potential is poor for open 4f shells, so it melted Y in place of Ho, and only the DFT relaxation tells the two apart. There Ho is trivalent, with its 4f electrons held in the core, so their levels are left out of the gap. The blank's layer has as many cations as this one. What HSE06 adds to the blank is taken from a blank with eight. No cell was tested for whether bonds still join the silica to the hafnia.", "check_against_measurements": "At this dose the method failed its check. With La, Al and Y, mean shifts from the blank were 0.37 V off, where predicting no shift gives 0.29, though the three came out in the measured order. From the stack with no layer, which wasn't the check's zero, they were 0.20 V off. The measured values were interpolated or scaled from other doses, and the other elements and quantities are unchecked at this one. No measured shift was compared for Ho.", "limits": "There is no silicon channel, gate metal or fixed charge, and the layer was put at the interface by hand. The potentials have no explicit long-range electrostatics. PET-MAD's energies favour large dipoles more than r²SCAN's do, so it probably exaggerates differences between layers. The slab's free faces can set its gap. The melt's height is fixed by an assumed volume for each oxide, which the added thickness mostly repeats.", "note": "This is one small glass. Its step scatters from glass to glass by 0.6 to 1.2 V, depending on the layer, so only the mean of many is a prediction. A state's shares are as our DFT code divides it among the atoms, and another division would give other shares.", "caution": "Some of these results are doubtful; see the notes after them.", "zero_of_the_shifts": "The blank only adds HfO₂ to HfO₂, which should shift nothing, yet its vacuum step lies 0.41 ± 0.05 V from that of the stack with no layer, for an unknown cause. So the zero of these shifts is unsure by about that much, and those from the blank were mostly more negative than the measured ones.", "threshold_shift_of_all_cells_V": {"mean": -0.715, "standard_error": 0.075, "cells": 128, "mean_from_the_stack_with_no_layer": -0.305}, "r2SCAN": {"vacuum_step_hafnia_less_silica_eV": -2.024, "slab_gap_eV": 3.242, "highest_filled_state_shares": {"O": 0.95, "Si": 0.02, "Hf": 0.0, "Ho": 0.02}, "lowest_empty_state_shares": {"O": 0.39, "Si": 0.0, "Hf": 0.61, "Ho": 0.0}, "threshold_shift_V": 0.956, "largest_force_left_eV_per_angstrom": 0.116, "dopants": {"Ho": {"effective_coordination_number": 5.35, "oxygen_bond_angstrom": 2.233, "share_of_its_oxygens_on_Si": 0.59, "share_of_its_oxygens_on_Hf": 0.34}}, "Si_O_Si_bridges": 38, "oxygens_on_one_Si": 20, "O_O_bonds": 0}, "structure_from_the_learned_potentials": {"cell_angstrom": [10.5, 10.5, 31.0], "elements": "O O Si O Si O Si O O O O Si O Si O O Si O O O O O O Si O O O O Si O O O Si Si Si O O Si O O Si O Si O O Si Si O O Si O Si Si O Si Si O O O O O O O O O O O Si O O Si Si Hf O O Hf O Hf Hf O O O O O O Hf O Hf O O O O O Hf Hf O Hf Hf O O Hf Hf O O Hf Hf Hf O O Hf O Hf O O O O O O Hf Hf O O O Hf O Hf O O O O O O O O O O O O Hf O O O Hf Hf Ho Ho O O O O Ho Ho Ho O O O Ho Ho O O O O O O Ho O Ho O Ho Ho O O O Ho", "tags": "111000110001001010101111110011110111101001001100010100001011100110110101222222112212222211212222122111211211212111222212121211211121111121121121111111111111111111111111111111", "positions_angstrom": [[5.328, 1.968, 13.097], [4.636, 4.176, 9.925], [1.356, 6.042, 11.386], [10.055, 2.446, 9.272], [4.059, 4.326, 6.322], [10.076, 6.903, 8.113], [5.43, 1.588, 11.476], [5.747, 10.489, 11.353], [9.13, 8.247, 6.235], [6.52, 6.773, 8.076], [8.006, 0.011, 6.167], [4.758, 9.192, 11.101], [5.602, 4.932, 6.256], [1.937, 6.441, 6.014], [1.158, 7.833, 10.005], [5.473, 0.71, 6.904], [8.085, 4.971, 16.493], [7.048, 4.171, 8.308], [8.153, 6.386, 12.492], [9.766, 10.467, 8.02], [8.288, 2.146, 12.827], [5.581, 8.078, 10.208], [6.429, 2.559, 10.628], [3.105, 0.804, 9.758], [3.958, 1.719, 10.781], [6.378, 9.162, 16.174], [3.003, 5.303, 5.476], [2.064, 6.485, 7.639], [9.449, 1.477, 12.018], [9.657, 8.325, 12.092], [2.02, 3.335, 9.66], [5.719, 5.052, 13.88], [3.913, 1.186, 6.748], [9.044, 7.047, 11.282], [6.275, 4.044, 9.856], [4.312, 8.325, 12.342], [0.148, 2.575, 11.684], [9.46, 9.825, 6.53], [10.244, 5.998, 10.919], [7.665, 1.368, 8.361], [1.809, 9.397, 6.271], [8.113, 7.649, 10.043], [6.841, 5.403, 7.253], [6.835, 9.361, 8.28], [9.08, 0.625, 10.625], [0.844, 2.438, 10.236], [6.793, 7.977, 9.135], [0.389, 10.054, 5.746], [3.007, 0.001, 6.038], [5.52, 8.765, 14.824], [3.948, 2.685, 6.029], [3.16, 4.481, 9.383], [1.074, 7.456, 8.474], [0.328, 6.162, 5.709], [9.141, 1.09, 9.036], [9.542, 6.713, 6.587], [4.422, 7.613, 15.178], [3.537, 4.511, 7.802], [10.394, 1.239, 15.51], [4.78, 10.188, 14.419], [2.507, 5.71, 10.206], [3.166, 1.264, 8.194], [1.465, 8.93, 7.834], [1.445, 4.824, 12.455], [3.505, 9.77, 10.166], [2.218, 7.992, 5.509], [10.302, 0.394, 12.898], [5.048, 1.265, 14.638], [8.254, 5.712, 6.473], [1.533, 0.899, 10.246], [6.946, 0.243, 7.41], [0.129, 10.491, 14.495], [9.936, 8.792, 25.087], [2.932, 2.295, 23.518], [8.181, 4.699, 25.514], [8.184, 0.885, 23.999], [9.93, 2.297, 23.515], [4.683, 0.885, 24.002], [4.858, 5.168, 19.398], [8.109, 8.852, 21.362], [2.932, 7.542, 23.502], [1.184, 9.937, 25.519], [4.685, 8.881, 21.623], [8.187, 9.941, 25.52], [9.934, 5.015, 23.699], [6.434, 8.794, 25.091], [6.432, 10.269, 23.71], [1.185, 6.13, 23.982], [8.209, 1.13, 21.873], [9.79, 1.123, 19.83], [4.68, 9.94, 25.524], [10.414, 9.146, 20.313], [9.939, 7.543, 23.499], [2.934, 3.548, 25.1], [6.433, 3.551, 25.095], [8.181, 2.255, 25.471], [3.004, 2.57, 21.501], [9.932, 3.549, 25.097], [9.935, 10.269, 23.703], [6.586, 3.799, 19.585], [4.632, 10.429, 20.074], [8.252, 4.984, 20.058], [4.685, 2.253, 25.475], [4.603, 3.671, 21.125], [6.371, 7.746, 21.354], [1.184, 0.884, 23.997], [9.818, 2.384, 21.444], [1.22, 6.762, 21.811], [1.184, 7.494, 25.458], [9.846, 7.59, 21.376], [1.184, 4.693, 25.515], [1.118, 4.977, 19.73], [1.448, 3.805, 21.311], [4.75, 6.358, 21.74], [6.434, 5.016, 23.694], [8.186, 7.5, 25.453], [6.429, 2.296, 23.515], [2.935, 5.013, 23.701], [3.105, 7.54, 21.321], [8.184, 6.134, 23.98], [2.943, 5.998, 19.846], [4.685, 4.697, 25.516], [8.195, 6.328, 21.823], [2.933, 8.791, 25.09], [9.896, 3.676, 19.877], [8.166, 10.271, 19.912], [1.179, 2.25, 25.472], [4.65, 0.716, 18.152], [1.816, 7.327, 12.314], [6.162, 9.06, 19.65], [6.436, 7.546, 23.501], [1.173, 0.833, 18.061], [1.119, 1.147, 21.8], [2.948, 1.403, 19.912], [2.766, 9.213, 20.073], [8.34, 9.387, 18.159], [4.687, 7.5, 25.453], [8.154, 1.64, 17.681], [6.404, 2.55, 21.362], [2.934, 10.268, 23.706], [9.97, 6.252, 19.843], [4.706, 1.149, 21.842], [4.684, 6.132, 23.98], [1.221, 0.1, 19.903], [2.97, 2.03, 17.565], [10.088, 2.462, 17.908], [1.469, 9.621, 14.185], [6.514, 1.114, 19.938], [6.515, 1.535, 15.359], [1.421, 3.81, 18.158], [8.119, 0.066, 16.246], [1.028, 9.247, 11.631], [6.158, 2.374, 17.787], [2.618, 5.393, 15.2], [6.76, 5.213, 10.788], [7.843, 6.566, 16.269], [4.64, 5.363, 15.836], [2.279, 7.526, 14.4], [5.01, 6.37, 17.804], [9.436, 9.454, 14.938], [6.681, 6.4, 19.767], [8.981, 4.32, 15.271], [6.631, 8.176, 13.809], [4.334, 3.764, 18.064], [8.798, 7.482, 14.288], [8.124, 3.659, 21.631], [6.717, 7.795, 17.839], [6.649, 4.158, 16.34], [7.153, 3.432, 14.1], [0.763, 4.622, 14.414], [8.69, 4.654, 17.95], [0.255, 6.64, 14.67], [3.973, 2.079, 15.52], [5.925, 6.542, 12.326]]}, "structure_after_r2SCAN": {"cell_angstrom": [10.5, 10.5, 31.0], "elements": "O O Si O Si O Si O O O O Si O Si O O Si O O O O O O Si O O O O Si O O O Si Si Si O O Si O O Si O Si O O Si Si O O Si O Si Si O Si Si O O O O O O O O O O O Si O O Si Si Hf O O Hf O Hf Hf O O O O O O Hf O Hf O O O O O Hf Hf O Hf Hf O O Hf Hf O O Hf Hf Hf O O Hf O Hf O O O O O O Hf Hf O O O Hf O Hf O O O O O O O O O O O O Hf O O O Hf Hf Ho Ho O O O O Ho Ho Ho O O O Ho Ho O O O O O O Ho O Ho O Ho Ho O O O Ho", "tags": "111000110001001010101111110011110111101001001100010100001011100110110101222222112212222211212222122111211211212111222212121211211121111121121121111111111111111111111111111111", "positions_angstrom": [[5.523, 2.095, 12.927], [4.7, 4.174, 9.908], [1.473, 6.1, 11.325], [10.055, 2.446, 9.272], [4.059, 4.326, 6.322], [10.076, 6.903, 8.113], [5.521, 1.602, 11.361], [5.79, 10.494, 11.259], [9.13, 8.247, 6.235], [6.52, 6.773, 8.076], [8.006, 0.011, 6.167], [4.777, 9.211, 11.092], [5.602, 4.932, 6.256], [1.937, 6.441, 6.014], [1.195, 7.837, 9.987], [5.473, 0.71, 6.904], [8.473, 5.096, 16.173], [7.048, 4.171, 8.308], [8.343, 6.325, 12.473], [9.766, 10.467, 8.02], [8.372, 1.98, 12.89], [5.554, 8.08, 10.181], [6.534, 2.528, 10.507], [3.118, 0.836, 9.76], [4.024, 1.749, 10.727], [6.769, 9.328, 15.889], [3.003, 5.303, 5.476], [2.064, 6.485, 7.639], [9.536, 1.456, 11.988], [9.778, 8.319, 11.977], [2.036, 3.394, 9.671], [5.872, 5.181, 13.731], [3.913, 1.186, 6.748], [9.152, 7.011, 11.22], [6.332, 4.038, 9.836], [4.396, 8.373, 12.379], [0.132, 2.648, 11.656], [9.46, 9.825, 6.53], [10.358, 5.978, 10.842], [7.665, 1.368, 8.361], [1.809, 9.397, 6.271], [8.087, 7.606, 10.073], [6.841, 5.403, 7.253], [6.835, 9.361, 8.28], [9.116, 0.607, 10.614], [0.851, 2.493, 10.224], [6.793, 7.977, 9.135], [0.389, 10.054, 5.746], [3.007, 0.001, 6.038], [5.847, 8.914, 14.591], [3.948, 2.685, 6.029], [3.219, 4.498, 9.385], [1.074, 7.456, 8.474], [0.328, 6.162, 5.709], [9.141, 1.09, 9.036], [9.542, 6.713, 6.587], [4.786, 7.763, 15.033], [3.537, 4.511, 7.802], [10.672, 1.356, 15.339], [5.088, 10.334, 14.236], [2.632, 5.773, 10.166], [3.166, 1.264, 8.194], [1.465, 8.93, 7.834], [1.589, 4.886, 12.396], [3.472, 9.794, 10.229], [2.218, 7.992, 5.509], [10.524, 0.42, 12.772], [5.294, 1.422, 14.448], [8.254, 5.712, 6.473], [1.558, 0.957, 10.254], [6.946, 0.243, 7.41], [0.437, 10.582, 14.355], [10.492, 8.964, 24.672], [3.489, 2.467, 23.103], [8.738, 4.871, 25.098], [8.741, 1.056, 23.583], [10.487, 2.469, 23.1], [5.24, 1.056, 23.586], [5.384, 5.387, 19.126], [8.676, 9.022, 20.91], [3.489, 7.714, 23.086], [1.74, 10.108, 25.104], [5.223, 9.031, 21.237], [8.744, 10.113, 25.104], [10.491, 5.187, 23.284], [6.991, 8.965, 24.676], [6.989, 10.441, 23.294], [1.742, 6.302, 23.566], [8.748, 1.296, 21.466], [10.328, 1.257, 19.421], [5.237, 10.112, 25.109], [10.999, 9.257, 19.869], [10.496, 7.715, 23.084], [3.491, 3.72, 24.684], [6.99, 3.723, 24.679], [8.738, 2.427, 25.055], [3.533, 2.737, 21.099], [10.489, 3.721, 24.682], [10.492, 10.441, 23.288], [7.087, 4.006, 19.248], [5.15, 10.604, 19.689], [8.8, 5.137, 19.658], [5.242, 2.425, 25.06], [5.137, 3.834, 20.804], [6.934, 7.94, 20.947], [1.741, 1.056, 23.582], [10.357, 2.533, 21.019], [1.764, 6.949, 21.438], [1.74, 7.666, 25.042], [10.404, 7.742, 20.947], [1.741, 4.865, 25.1], [1.622, 5.096, 19.211], [2.008, 3.967, 20.818], [5.301, 6.513, 21.261], [6.99, 5.188, 23.278], [8.743, 7.672, 25.037], [6.986, 2.467, 23.099], [3.492, 5.185, 23.286], [3.625, 7.702, 20.892], [8.741, 6.305, 23.564], [3.41, 6.155, 19.452], [5.242, 4.869, 25.1], [8.76, 6.492, 21.425], [3.49, 8.963, 24.674], [10.43, 3.806, 19.454], [8.656, 10.469, 19.463], [1.736, 2.422, 25.056], [5.165, 0.918, 17.791], [1.95, 7.396, 12.222], [6.694, 9.263, 19.278], [6.992, 7.718, 23.085], [1.703, 0.968, 17.683], [1.66, 1.301, 21.403], [3.468, 1.559, 19.527], [3.314, 9.373, 19.673], [8.809, 9.576, 17.736], [5.244, 7.672, 25.037], [8.575, 1.78, 17.404], [6.943, 2.733, 20.981], [3.49, 10.44, 23.29], [10.527, 6.395, 19.417], [5.237, 1.309, 21.452], [5.241, 6.304, 23.565], [1.755, 0.241, 19.509], [3.437, 2.23, 17.263], [10.565, 2.481, 17.464], [1.789, 9.758, 14.031], [7.011, 1.316, 19.564], [6.727, 1.781, 15.191], [1.841, 3.941, 17.625], [8.393, 0.308, 15.878], [1.143, 9.284, 11.539], [6.609, 2.585, 17.499], [2.954, 5.656, 15.078], [6.848, 5.143, 10.828], [8.226, 6.693, 16.002], [4.958, 5.567, 15.684], [2.659, 7.708, 14.205], [5.478, 6.608, 17.574], [9.75, 9.551, 14.798], [7.279, 6.599, 19.378], [9.296, 4.468, 14.901], [6.922, 8.331, 13.535], [4.775, 3.98, 17.797], [9.123, 7.602, 14.109], [8.683, 3.819, 21.236], [7.203, 7.976, 17.5], [7.023, 4.325, 16.055], [7.397, 3.657, 13.818], [1.1, 4.841, 14.394], [9.174, 4.751, 17.573], [0.587, 6.845, 14.545], [4.14, 2.205, 15.231], [6.137, 6.643, 12.241]]}, "notes_on_the_results": {"known_limit": "Where our DFT code holds a lanthanide's 4f shell in the core, it uses pslibrary's PAW files with an added f projector. That projector was set by agreement with VASP, so a repeat in VASP isn't wholly independent. "}, "run_times": ["melt and quench of 2 cells with the learned potential PET-MAD, 64 runs (174 atoms): 2,765 to 5,926 s each on 4 vCPUs (AMD EPYC, Intel Xeon).", "r²SCAN relaxation in our DFT code, 128 runs (174 atoms): 174 to 1,104 s each on 16 vCPUs (AMD EPYC, Intel Xeon).", "HSE06 single point in our DFT code, 4 runs (174 atoms): 585 to 1,023 s each on 16 vCPUs (AMD EPYC, Intel Xeon)."]}